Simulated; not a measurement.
{"step": "Me-amd* + H2O* → HMe-amd* + OH*", "abbreviations": {"HMe-amd": "N,N'-dimethylacetamidine, C4H10N2", "Me-amd": "N,N'-dimethylacetamidinate, C4H9N2"}, "face": "Ni(111)", "about": "Part of a network of reactions for the thermal atomic layer deposition of Ni on itself. The slab was cut from the crystal at rev-vdW-DF2's lattice (a = 3.497 Å), and is 6.1 Å thick, with its lowest 50% of atoms held. It's a magnet in rev-vdW-DF2, with up to 0.7 μB on an atom, and the learned potentials that proposed its structures take no spin. In rev-vdW-DF2's tests of this slab with Cl, CO and an adatom, a finer k-mesh than the energies' moved an energy of adsorption by up to 0.01 eV (0.8%), a wider cell (where the site was the same) by 0.007 eV (0.4%), and more held layers by 0.01 eV (0.6%), where the percentages are of those energies' mean size. r²SCAN+rVV10 makes the clean slab a stronger magnet than rev-vdW-DF2 does (0.81 μB an atom against 0.65), and can stand apart on it: counted from CH₄ and H₂, it puts a C atom 0.48 eV higher, against at most 0.13 on the pure metals without spin.", "method": "Plane-wave PAW DFT in our DFT code. rev-vdW-DF2 made the structures and vibrations, from starts that learned potentials proposed, and r²SCAN+rVV10, optB88-vdW and RPBE are single points on those structures. optB88-vdW is close kin to rev-vdW-DF2, so their agreement shows little, and RPBE has no dispersion, so it binds large fragments too weakly. A star marks what is adsorbed. Each fragment is alone in its cell on a clean face, where a film that grows is crowded and rough. Energies are electronic, with no zero-point energy unless they say so. The slab is Ni64, with its lowest 32 atoms held, in a cell of 0.85 nm² by 25 Å, with a dipole correction. Its k-mesh is 2×2 shifted for structures and 3×3 shifted for energies, which are extrapolated from a Gaussian smearing of 0.2 eV. Each energy had a search for lower electronic states. rev-vdW-DF2's also tested for a magnet, and the other methods have spin only where it found one. Wavenumbers are with the slab held still, so by the reduced mass the stretch of a bond to one of its atoms is too low, by up to about half where that atom is much the lighter. Reactants and products are each at their lowest found, and apart, from runs that aren't among those timed here. Atoms count as bonded within 1.22 times the sum of their covalent radii plus 0.1 Å, and hollows of different stacking aren't told apart.", "search": "The learned potential PET-MAD began 18 scans and 40 guesses with the bonds half made, and refined the lowest, which it also tried at 24 other places. Another learned potential climbed from 32 copies of the lowest tops. DFT tried 3 of the lowest paths, and a lower one may exist. Moves between sites and conformers are taken to be faster than the step. One calculator jumped between all these structures, which is the likely cause of any warning on its trajectory's energy.", "known_errors": ["Against 15 barriers of small molecules on Ru, Rh, Ir and NiAl, derived from measurements (three are those of functionals that match molecular beams, one of them RPBE), the mean absolute error was 0.41 eV (46% of the mean size) in rev-vdW-DF2, 0.50 (55%) in r²SCAN+rVV10, 0.35 (39%) in optB88-vdW and 0.16 (18%) in RPBE. On average rev-vdW-DF2 put the 7 from the gas 0.56 eV (77%) too low, the 5 splittings on the surface 0.29 eV (31%) too low and the 3 recombinations 0.28 eV (22%) too high. In rev-vdW-DF2, 29 differences between them of over 0.2 eV (0.87 on average) were 58% off, and 86% had the right sign. So rev-vdW-DF2 missed our pass mark (0.2 eV and 25%, with differences under 50% off and 85% right in sign). RPBE met it. Trends between faces are barely tested. No measured case had a halogen, a precursor or a large ligand, or was on Mo or a silicide.", "A random 162 steps were searched again on PET-MAD alone, about three times as hard and from another seed. In rev-vdW-DF2 its top was over 0.1 eV lower (about 14% of a typical barrier) in 24, and that much higher in 11. Only 10 of the lower ones were converged saddles that lead to the products, and those were at most 0.5 eV lower.", "As a test of the program alone, VASP made r²SCAN+rVV10 single points on the same structures for 1099 steps of smaller fragments without spin. Its barriers differed from our DFT code's by a mean 0.004 eV (0.6% of their mean size), and by at most 0.03."], "outcome": "The top is a saddle that was converged on DFT's forces, with a negative curvature along its mode. DFT relaxations from its two sides gave the structures before and after it. Those could stop at 0.05 eV/Å, so either may be a shelf and no true minimum.", "top_above_the_reactants_eV": {"rev-vdW-DF2": 0.22, "r²SCAN+rVV10": 0.37, "optB88-vdW": 0.26, "RPBE": 0.63, "range": "0.41 eV, 111% of their mean size (0.15 eV without RPBE)"}, "reaction_energy_eV": {"rev-vdW-DF2": -0.19, "r²SCAN+rVV10": -0.28, "optB88-vdW": -0.16, "RPBE": 0.29, "range": "0.57 eV, 248% of their mean size (0.12 eV without RPBE)", "signs": "differ, but only by RPBE's"}, "rates": {"about": "By transition-state theory, at kT/h over the highest in free energy of the top and the two sides, with no tunnelling, diffusion or count of equivalent paths. Where two fragments meet, a constant is per site, and is to be multiplied by both coverages. The adsorbate's atoms vibrate harmonically on a rigid slab, with imaginary modes and those under 50 cm⁻¹ raised to that, which understates the entropy of what is loosely bound.", "°C": [200, 300, 400], "forward": {"rev-vdW-DF2_zero_point_change_to_the_top_eV": -0.11, "rev-vdW-DF2_prefactor_over_the_top_at_300_°C_per_s": "2.0e+10", "log10_rate_constant_per_s": {"rev-vdW-DF2": [9.1, 9.3, 9.4], "r²SCAN+rVV10": [7.6, 8.0, 8.3], "optB88-vdW": [8.8, 9.0, 9.1], "RPBE": [4.8, 5.7, 6.3], "range": [4.3, 3.6, 3.1], "range_without_RPBE": [1.5, 1.3, 1.1]}}, "backward": {"rev-vdW-DF2_zero_point_change_to_the_top_eV": -0.14, "rev-vdW-DF2_prefactor_over_the_top_at_300_°C_per_s": "1.3e+13", "log10_rate_constant_per_s": {"rev-vdW-DF2": [10.2, 10.8, 11.1], "r²SCAN+rVV10": [7.7, 8.6, 9.4], "optB88-vdW": [10.2, 10.7, 11.1], "RPBE": [11.0, 11.4, 11.7], "range": [3.3, 2.8, 2.3], "range_without_RPBE": [2.5, 2.2, 1.7]}}}, "in_rev-vdW-DF2": {"apart": {"Me-amd*": "N to 1 Ni; N to 2 Ni", "H2O*": "O to 1 Ni", "HMe-amd*": "N to 2 Ni; C to 1 Ni; N to 1 Ni", "OH*": "O to 3 Ni"}, "along_the_path": {"before": {"eV_against_the_top_on_the_structures_mesh": -0.1, "parting_O16–H17_Å": 1.02, "forming_N5–H17_Å": 1.72, "bonded": "N to 1 Ni; C to 1 Ni; N to 2 Ni; O to 1 Ni"}, "top": {"eV_against_the_top_on_the_structures_mesh": 0.0, "parting_O16–H17_Å": 1.24, "forming_N5–H17_Å": 1.28, "bonded": "N to 1 Ni; C to 1 Ni; N to 2 Ni; O to 1 Ni"}, "after": {"eV_against_the_top_on_the_structures_mesh": -0.11, "parting_O16–H17_Å": 1.71, "forming_N5–H17_Å": 1.06, "bonded": "N to 1 Ni; C to 1 Ni; N to 2 Ni; O to 1 Ni"}}, "at_the_top": {"bonds_to_the_slab_Å": {"N5–Ni(s)": [2.0], "C6–Ni(s)": [1.99], "N11–Ni(s)": [1.92, 1.97], "O16–Ni(s)": [1.96]}, "own_bonds_Å": {"C1–N5": 1.47, "N5–C6": 1.43, "C6–C7": 1.52, "C6–N11": 1.45, "N11–C12": 1.48, "N5–H17": 1.28, "O16–H17": 1.24}, "bader_charge_e": -0.7, "bader_charges_e": {"C1": 0.3, "N5": -1.02, "C6": 0.56, "C7": 0.02, "N11": -0.98, "C12": 0.3, "O16": -1.1}, "work_function_eV": {"clean": 5.33, "with_it": 3.95}, "d_band_centre_of_the_bonded_atoms_when_clean_eV": -1.46, "moment_of_the_cell_μB": {"clean": 41.45, "with_it": 40.66}, "largest_move_of_a_slab_atom_Å": 0.17, "wavenumbers_cm-1": "960i 97 110 120 143 163 193 209 245 251 270 302 316 321 342 371 470 491 517 575 624 739 746 883 979 999 1035 1068 1074 1080 1120 1164 1200 1283 1339 1378 1388 1406 1412 1417 1426 1433 1440 1606 2888 2893 2897 2946 2965 2972 2993 3005 3029 3643", "structure_Å": "C1 0.00 0.00 2.87; H2 0.41 1.01 2.79; H3 0.06 -0.33 3.92; H4 -1.06 0.05 2.57; N5 0.79 -0.89 2.00; C6 0.36 -2.25 1.90; C7 -0.63 -2.75 2.94; H8 -0.21 -2.67 3.96; H9 -0.86 -3.81 2.73; H10 -1.57 -2.19 2.90; N11 1.44 -3.15 1.56; C12 2.21 -3.66 2.72; H13 1.58 -4.28 3.37; H14 2.61 -2.81 3.29; H15 3.05 -4.27 2.35; O16 3.25 -0.40 2.08; H17 2.04 -0.66 2.14; H18 3.45 0.45 2.50; Ni(s) 0.88 -0.25 0.11; Ni(s) -0.36 -2.33 0.06; Ni(s) 0.95 -4.44 0.16; Ni(s) 2.26 -2.41 -0.01; Ni(s) 3.45 -0.21 0.14"}}, "run_times": ["a search for a fragment's poses with the learned potential PET-MAD (79 atoms): 631 s on 16 vCPUs (AMD EPYC).", "a search for a step's saddles with the learned potential PET-MAD (82 atoms): 1,498 s on 16 vCPUs (AMD EPYC).", "rev-vdW-DF2 search for a saddle and its ends in our DFT code, with the learned potential PET-MAD choosing the steps, 2 runs (82 atoms): 1,412 to 1,799 s each on 16 vCPUs (AMD EPYC, Intel Xeon).", "rev-vdW-DF2 relaxation of a slab in our DFT code (64 atoms): 78 s on 16 vCPUs (AMD EPYC).", "rev-vdW-DF2 single point on a slab in our DFT code, with a search for lower electronic states, 3 runs (64 to 82 atoms): 123 to 237 s each on 16 vCPUs (AMD EPYC).", "r²SCAN+rVV10 single point on a slab in our DFT code, with a search for lower electronic states, 2 runs (64 to 82 atoms): 418 to 859 s each on 16 vCPUs (AMD EPYC).", "optB88-vdW single point on a slab in our DFT code, with a search for lower electronic states, 2 runs (64 to 82 atoms): 184 to 463 s each on 16 vCPUs (AMD EPYC, Intel Xeon).", "RPBE single point on a slab in our DFT code, with a search for lower electronic states, 2 runs (64 to 82 atoms): 150 to 187 s each on 16 vCPUs (AMD EPYC, Intel Xeon).", "searches for saddles and their ends with a learned potential, and not DFT (82 atoms): 16 s on one shared H100.", "rev-vdW-DF2 force constants of an adsorbate by finite differences in our DFT code, 3 runs (82 atoms): 835 to 1,230 s each on 16 vCPUs (AMD EPYC, Intel Xeon)."]}